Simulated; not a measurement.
{"formula": "Sr3RhO6", "space_group": "R-3", "property": "magnetocrystalline anisotropy and orbital moments", "method": {"name": "r²SCAN with spin–orbit coupling, in the projected form, by second variation, without the spins' canting", "program": "dft", "known_error": "Our tests hardly cover such a crystal, and so don't give its error. r²SCAN has no unique form for spins that can tilt. On 60 random magnets with small cells, in the DFT code but with older PAW data and coarser k-meshes, the spin–orbit part in its multicollinear form, which we trust less, differed from the projected form's by a median of 21%, and had the other sign for 6."}, "notes": ["These values belong to the calculated collinear order, which may well not be the real one, and another order would have others.", "With 4d and 5d ions we have set three insulators against measurements, whose sizes are uncertain by a factor of two or three. For SrRu₂O₆ and NaOsO₃ r²SCAN gave the measured easy axis, but a smaller size, by up to about five times, or fifteen with canting left out. For (NH₄)₂ReF₆, with rubidium standing in for its ammonium, it gave about twice the size that a powder's susceptibility suggests, and the other sign.", "The anisotropy is for 0 K, and includes the dipolar energy. We haven't tested the orbital moments against measurements.", "The remaining notes are on the crystal's structure and ground state.", "r²SCAN can choose the wrong magnetic order, or give one to a crystal that really has none."], "caution": "The crystal's structure or ground state is in some doubt; see the notes after the results.", "structure": {"cell": {"a": 9.824, "c": 11.347}, "sites": [["Sr", "18f", 0.0419, 0.2702, 0.2023], ["Rh", "3a", 0, 0, 0], ["Rh", "3b", 0, 0, 0.5], ["O", "18f", 0.0252, 0.1766, 0.4055], ["O", "18f", 0.0267, 0.173, 0.9017]], "relaxed_in": "r²SCAN", "starting_structure": "a calculated one from the Alexandria database"}, "values": {"anisotropy_constant_MJ_per_m3": 0.58, "anisotropy_energy_meV_per_magnetic_atom": 0.57, "easy_axis": "c", "direction_is_clear_of_the_known_error": null, "orbital_moments_μB": {"spins along c": {"Rh1": 0.008, "Rh2": 0.005, "O1": 0.006, "O2": 0.005}, "spins along a": {"Rh1": 0.009, "Rh2": 0.011, "O1": 0.006, "O2": 0.006}}}, "ground_state": {"method": "r²SCAN", "program": "dft", "energy_above_hull_meV_per_atom": 45, "magnetic_order": "ferrimagnetic", "kind_of_order_is_decided_in_this_method": false}, "notes_on_the_results": {"notes": ["In the calculated order, spins are opposed in all of the Rh1–Rh2 pairs at 5.67 Å and in all at 5.98 Å. An element's sites are numbered as they come in the structure. The real crystal's pattern can be another.", "These values may be far off, even in sign, since it is an insulator whose Rh has a d orbital of the minority spin that is 55% full.", "Spin–orbit coupling is added to the collinear state by second variation. In r²SCAN the spin moments within atomic spheres are Rh1 1.29, Rh2 −1.32, O1 −0.18, O2 0.18 μB. Without spin–orbit coupling, and on a rough k-mesh, the gap is about 0.7 eV.", "The easy axis comes out as c. Spins at right angles to it, along a, cost 0.57 meV per magnetic atom more, so K = 0.58 MJ/m³.", "In meV per magnetic atom, the energy along a less that along c is made of +0.57 from spin–orbit coupling in second variation and +0.00 from the dipolar fields between the atoms (without a sample's shape). Half the change in each element's spin–orbit energy is Sr +0.06, Rh +0.52, O +0.01. That splits what two elements cause together equally between them, and would add up to the first part if second order were exact.", "Orbital moments are means over a site's atoms, projected on orthogonalised (Löwdin) atomic orbitals, in second variation, and positive where parallel to the atom's spin.", "The dipolar part is summed over the spin density of the run without spin–orbit coupling. It leaves out each atom's field on itself, taking an atom to be all the points that lie nearest to it.", "In its projected form, r²SCAN sees the spin density only along the direction that is being tested, so a tilt of the spins away from that direction has no exchange field. Symmetry lets the spins cant when they lie along some of these directions. The projected form leaves out the energy of that canting, which can exceed the whole anisotropy, and reverse its sign. Second variation in the multicollinear form, which includes canting but can also give an ion a false anisotropy, above all one of spin ½, would make the whole energy along a less that along c +0.61 meV per magnetic atom, in place of +0.57.", "The finest k-mesh has 432 points, with a smearing of 0.05 eV. The directions are compared by their free energies at that smearing. The PAW data and the cutoff, of 594 eV, are the defaults of the DFT code.", "The remaining notes are on the crystal's structure and ground state.", "Without a U, the gap in r²SCAN of a compound with moments on an open d shell can be several times too narrow.", "The ground state leaves out spin–orbit coupling, which is strong on Rh, and can change or remove the moments, and with them the order and any gap."]}, "run_times": {"this_property": ["r²SCAN single point (20 atoms, 54 k-points, spin-polarised): 54 s on 4 vCPUs (Intel Xeon).", "NumPy and SciPy, dipolar sum over the spin density: 35 s on 4 vCPUs (Intel Xeon).", "r²SCAN single point with force-theorem magnetic anisotropy, continued from the converged state, 2 runs (20 atoms, 54 k-points, 432-point k-mesh for the non-self-consistent bands, spin-polarised): 8.1 to 17 min each on 4 vCPUs (Intel Xeon).", "Together these used 1.8 vCPU-hours."]}}